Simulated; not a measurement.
{"formula": "CaMg5Ag2", "space_group": "Immm", "property": "orbital make-up of the electronic states", "method": {"name": "r²SCAN, with Löwdin's projections of the states", "program": "our DFT code", "known_error": "In our tests on 61 crystals, our DFT code and VASP agreed within 0.05 eV on a centre and 1 point on a share nine times in ten, but another choice of orbitals often changes a share by 10 to 60% of itself, and typically moves a centre by 0.1 eV, or by 0.3 for an early metal's d and 0.7 for a metal's p."}, "notes": ["Our DFT code projects the states on free atoms' orbitals, made orthogonal by Löwdin's method, and our own script averages over energy, so counts and shares are approximate.", "A shell's centre is the mean energy of the middle 80% of its filled states, over all its element's atoms, and its marks are the means around their 10% and 90% points. Its count includes its share of the bonds, so a formally empty shell has one too.", "Energies are from the Fermi level, and states are counted down to −12 eV. A shell may have gaps between its marks, so its centre is a mean and needn't be a level. Weight in a distant band can pull a mark far out, and the centre too.", "Densities of states are of both spins, and are converged to about 5%, except beside narrow peaks and in dips. Those at the Fermi level are averaged over about 0.1 eV, so beside a steep edge they take in its tail.", "The empty d shell of Ca is projected on for the shares, and not for the counts.", "The d shell of Ca is wide enough to take in part of the neighbours' states, so its weight at the Fermi level can be too high."], "caution": "Some of these results are doubtful; see the notes after them.", "values": {"filled_shells": {"Ag 4d": {"electrons_per_atom": 9.9, "centre_eV": -5.42, "lower_mark_eV": -5.7, "upper_mark_eV": -5.2}}, "states_at_the_fermi_level_per_eV_per_atom": 0.44, "mean_states_per_eV_per_atom_in_ranges_from_the_fermi_level": {"−1.5 to 0 eV": 0.4, "−0.3 to 0 eV": 0.45, "0 to 0.3 eV": 0.45, "0 to 1.5 eV": 0.41}, "shares_at_the_fermi_level_percent": {"Ca 3d": 18, "Ag 4d": 1, "the rest": 80}, "states_at_the_fermi_level_per_eV_per_atom_of_its_element": {"Ca 3d": 0.64, "Ag 4d": 0.025}}, "structure": {"cell": {"a": 4.231, "b": 8.492, "c": 10.398}, "sites": [["Ca", "2a", 0, 0, 0], ["Mg", "2d", 0.5, 0, 0.5], ["Mg", "8l", 0, 0.1873, 0.3442], ["Ag", "4j", 0.5, 0, 0.2353]], "relaxed_in": "r²SCAN", "starting_structure": "a calculated one from the Alexandria database"}, "ground_state": {"method": "r²SCAN", "program": "our DFT code", "energy_above_hull_meV_per_atom": 38, "magnetic_order": "none"}, "notes_on_the_results": {"notes": ["Within 1.5 eV of the Fermi level the density of states, per eV and atom and averaged over about 0.1 eV, is highest (0.47) at +0.35 eV. Within 1.5 eV of the Fermi level it is lowest (0.33) at +1.05 eV.", "The rest of the states lies in shells that aren't named, such as most elements' outer s, or in no orbital, as between the atoms. At the Fermi level it is so large that the named shells are a poor description. Most metals' empty p shells aren't projected on, so their neighbours' counts and shares take in part of that weight."]}, "run_times": {"this_property": ["Our DFT code, r²SCAN single point with density of states, 2 runs (8 atoms, 9×9×9 k-mesh, 17×17×17 k-mesh for the density of states): 34 to 36 s each on 16 vCPUs (AMD EPYC).", "Of these, the runs added for the analysis of the shells (methods run: r²SCAN) used 9.6 vCPU-minutes.", "Of these, the runs added for the analysis of the Fermi level (methods run: r²SCAN) used 9.1 vCPU-minutes.", "A calculation may also rest on runs that weren't added for it."]}}